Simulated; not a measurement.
{"material": "amorphous Hf₀.₇Ta₀.₃O₁.₈₄N₀.₂ on GaN", "family": "amorphous insulators on GaN and silicon carbide", "design": {"channel": "GaN", "host": "Hf", "guest": "Ta", "share": 0.3, "nitrogen": 0.1}, "what": "one periodic stack of amorphous Hf₀.₇Ta₀.₃O₁.₈₄N₀.₂ and GaN(0001), with two interfaces", "formula": "Ga120Hf24Ta10H18N128O70", "method": "Quenched from the melt with the learned potential PET-MAD, and partly relaxed in r²SCAN with the channel's inner planes held. The barriers use this stack's line-up, HSE06 edges for the channel, and dielectric-dependent PBE0 edges for the vibrating glass. The channel is two mirrored halves, whose backs are capped with hydrogen and face each other across a gap.", "check_against_measurements": {"summary": "Barriers for holes were compared with 18 photoemission values from three groups, mostly of simple oxides on GaN. A change of insulator within one group's values was 0.63 eV off, against 1.03 eV for predicting no change, but among the metal oxides alone it was hardly better than predicting no change. Barriers for electrons failed the same check (1.6 eV off, no better than no change), and oxynitrides, the interface's own dipole and the other properties are unchecked.", "properties": {"barrier for holes": {"bar": "missed, with an error in a change of 0.63 eV, where 0.5 was allowed and predicting no change gives 1.03", "least_change_taken_as_resolved": "0.65 eV"}}, "failed": {"barrier for electrons": "an error in a change of 1.63 eV, against a bar of 0.50 and 1.60 for predicting no change"}}, "known_limit": "Against 12 measured cases on GaN and SiC, ten of this method's conduction edges were within about 0.8 eV, as often high as low. MgO's was about 3 eV too low, and that of an oxide of Al and Ti 1.5 eV too high. So a change in the barrier for electrons between insulators was no better than predicting none.", "caveats": ["By our own rule, a cell is partly crystallised if its cations' strongest Bragg peak is over half a perfect crystal's. Glassy ones have 0.15 to 0.4 of it, and some lie between.", "The hybrid's gaps of these glasses can miss those of real films by about 2 eV either way. Silica's is 9.9 eV against a measured 8.9 (Afanas'ev and Stesmans, 2000), and MgO's barriers on GaN are 2.3 eV for holes and 0.1 for electrons, against a measured 1.2 and 2.8 (Supardan and colleagues, 2019)."], "against_photoemission": "This very pair wasn't compared. In the check's HfO₂ on GaN, the barrier for holes is 0.31 eV above the median of 2 series of measurements (whose values span 1.3 eV). Nitrogen moves the valence edge, and this design may miss by another amount.", "quench_ps": 13.8, "partly_crystallised": false, "strongest_bragg_peak_of_the_cations": 0.296, "barriers_ev": {"electrons": 1.63, "holes": 0.429}, "r2scan_gap_at_one_k_point_ev": 2.067, "largest_force_left_ev_angstrom": 0.186, "structure_from_learned_potential": {"lattice_angstrom": [[9.567, 5.524, 0.0], [-9.567, 5.524, 0.0], [0.0, 0.0, 44.69]], "sites_fractional": [["Ga", 0.9976, 0.5017, 0.6288], ["Ga", 0.1673, 0.8356, 0.6282], ["Ga", 0.9993, 0.0018, 0.6285], ["Ga", 0.1651, 0.3353, 0.6253], ["Ga", 0.3323, 0.6676, 0.6258], ["Ga", 0.3316, 0.1713, 0.6304], ["Ga", 0.501, 0.5028, 0.6284], ["Ga", 0.6646, 0.8344, 0.6255], ["Ga", 0.5002, 0.0021, 0.6266], ["Ga", 0.6698, 0.3354, 0.63], ["Ga", 0.8361, 0.6692, 0.6293], ["Ga", 0.8369, 0.1694, 0.6276], ["N", 0.1642, 0.667, 0.6138], ["N", 0.3341, 0.0055, 0.6146], ["N", 0.1649, 0.1668, 0.6135], ["N", 0.3355, 0.5021, 0.6128], ["N", 0.499, 0.8357, 0.612], ["N", 0.5025, 0.3353, 0.6151], ["N", 0.6679, 0.6675, 0.6138], ["N", 0.833, 0.0011, 0.6134], ["N", 0.6688, 0.1694, 0.6141], ["N", 0.8322, 0.5016, 0.614], ["N", 0.9997, 0.8356, 0.6135], ["N", 0.999, 0.3372, 0.6128], ["Ga", 0.1656, 0.6665, 0.5699], ["Ga", 0.3331, 0.0011, 0.5703], ["Ga", 0.1665, 0.1659, 0.5699], ["Ga", 0.3343, 0.5004, 0.5693], ["Ga", 0.5, 0.8339, 0.5689], ["Ga", 0.5005, 0.3333, 0.5708], ["Ga", 0.6671, 0.6662, 0.5699], ["Ga", 0.834, 0.0005, 0.5697], ["Ga", 0.6673, 0.1677, 0.5701], ["Ga", 0.833, 0.5001, 0.5703], ["Ga", 0.9996, 0.8334, 0.5701], ["Ga", 0.9996, 0.3341, 0.5694], ["N", 0.0, 0.5, 0.5554], ["N", 0.1667, 0.8333, 0.5554], ["N", 0.0, 0.0, 0.5554], ["N", 0.1667, 0.3333, 0.5554], ["N", 0.3333, 0.6667, 0.5554], ["N", 0.3333, 0.1667, 0.5554], ["N", 0.5, 0.5, 0.5554], ["N", 0.6667, 0.8333, 0.5554], ["N", 0.5, 0.0, 0.5554], ["N", 0.6667, 0.3333, 0.5554], ["N", 0.8333, 0.6667, 0.5554], ["N", 0.8333, 0.1667, 0.5554], ["Ga", 0.0, 0.5, 0.5116], ["Ga", 0.1667, 0.8333, 0.5116], ["Ga", 0.0, 0.0, 0.5116], ["Ga", 0.1667, 0.3333, 0.5116], ["Ga", 0.3333, 0.6667, 0.5116], ["Ga", 0.3333, 0.1667, 0.5116], ["Ga", 0.5, 0.5, 0.5116], ["Ga", 0.6667, 0.8333, 0.5116], ["Ga", 0.5, 0.0, 0.5116], ["Ga", 0.6667, 0.3333, 0.5116], ["Ga", 0.8333, 0.6667, 0.5116], ["Ga", 0.8333, 0.1667, 0.5116], ["N", 0.1667, 0.6667, 0.4973], ["N", 0.3333, 1.0, 0.4973], ["N", 0.1667, 0.1667, 0.4973], ["N", 0.3333, 0.5, 0.4973], ["N", 0.5, 0.8333, 0.4973], ["N", 0.5, 0.3333, 0.4973], ["N", 0.6667, 0.6667, 0.4973], ["N", 0.8333, 1.0, 0.4973], ["N", 0.6667, 0.1667, 0.4973], ["N", 0.8333, 0.5, 0.4973], ["N", 0.0, 0.8333, 0.4973], ["N", 1.0, 0.3333, 0.4973], ["Ga", 0.1667, 0.6667, 0.4535], ["Ga", 0.3333, 1.0, 0.4535], ["Ga", 0.1667, 0.1667, 0.4535], ["Ga", 0.3333, 0.5, 0.4535], ["Ga", 0.5, 0.8333, 0.4535], ["Ga", 0.5, 0.3333, 0.4535], ["Ga", 0.6667, 0.6667, 0.4535], ["Ga", 0.8333, 1.0, 0.4535], ["Ga", 0.6667, 0.1667, 0.4535], ["Ga", 0.8333, 0.5, 0.4535], ["Ga", 0.0, 0.8333, 0.4535], ["Ga", 1.0, 0.3333, 0.4535], ["N", 0.0, 0.5, 0.4392], ["N", 0.1667, 0.8333, 0.4392], ["N", 0.0, 0.0, 0.4392], ["N", 0.1667, 0.3333, 0.4392], ["N", 0.3333, 0.6667, 0.4392], ["N", 0.3333, 0.1667, 0.4392], ["N", 0.5, 0.5, 0.4392], ["N", 0.6667, 0.8333, 0.4392], ["N", 0.5, 0.0, 0.4392], ["N", 0.6667, 0.3333, 0.4392], ["N", 0.8333, 0.6667, 0.4392], ["N", 0.8333, 0.1667, 0.4392], ["Ga", 0.0, 0.5, 0.3954], ["Ga", 0.1667, 0.8333, 0.3954], ["Ga", 0.0, 0.0, 0.3954], ["Ga", 0.1667, 0.3333, 0.3954], ["Ga", 0.3333, 0.6667, 0.3954], ["Ga", 0.3333, 0.1667, 0.3954], ["Ga", 0.5, 0.5, 0.3954], ["Ga", 0.6667, 0.8333, 0.3954], ["Ga", 0.5, 0.0, 0.3954], ["Ga", 0.6667, 0.3333, 0.3954], ["Ga", 0.8333, 0.6667, 0.3954], ["Ga", 0.8333, 0.1667, 0.3954], ["N", 0.1667, 0.6667, 0.381], ["N", 0.3333, 1.0, 0.381], ["N", 0.1667, 0.1667, 0.381], ["N", 0.3333, 0.5, 0.381], ["N", 0.5, 0.8333, 0.381], ["N", 0.5, 0.3333, 0.381], ["N", 0.6667, 0.6667, 0.381], ["N", 0.8333, 1.0, 0.381], ["N", 0.6667, 0.1667, 0.381], ["N", 0.8333, 0.5, 0.381], ["N", 0.0, 0.8333, 0.381], ["N", 1.0, 0.3333, 0.381], ["H", 0.3333, 1.0, 0.3582], ["H", 0.1667, 0.1667, 0.3582], ["H", 0.3333, 0.5, 0.3582], ["H", 0.5, 0.8333, 0.3582], ["H", 0.6667, 0.6667, 0.3582], ["H", 0.6667, 0.1667, 0.3582], ["H", 0.8333, 0.5, 0.3582], ["H", 0.0, 0.8333, 0.3582], ["H", 1.0, 0.3333, 0.3582], ["Ga", 0.9981, 0.4994, 1.0], ["Ga", 0.1691, 0.8357, 0.001], ["Ga", 0.9924, 0.9938, 0.9996], ["Ga", 0.1656, 0.3319, 0.0072], ["Ga", 0.3333, 0.6661, 0.9985], ["Ga", 0.3351, 0.1685, 0.9987], ["Ga", 0.5037, 0.4988, 0.0014], ["Ga", 0.663, 0.8274, 0.0006], ["Ga", 0.4992, 0.0012, 0.0003], ["Ga", 0.6666, 0.334, 0.9996], ["Ga", 0.8339, 0.6629, 0.0015], ["Ga", 0.8272, 0.1589, 0.9983], ["N", 0.167, 0.6659, 0.0134], ["N", 0.334, 0.0027, 0.0147], ["N", 0.1633, 0.1621, 0.013], ["N", 0.3338, 0.4991, 0.0145], ["N", 0.4975, 0.8332, 0.0139], ["N", 0.4991, 0.331, 0.0148], ["N", 0.6684, 0.6646, 0.0155], ["N", 0.8298, 0.9965, 0.0147], ["N", 0.6665, 0.167, 0.0143], ["N", 0.8323, 0.4966, 0.0155], ["N", 0.0005, 0.8328, 0.0147], ["N", 0.9961, 0.3288, 0.0133], ["Ga", 0.167, 0.6667, 0.0577], ["Ga", 0.334, 0.0007, 0.0582], ["Ga", 0.1665, 0.1641, 0.0584], ["Ga", 0.3352, 0.5018, 0.0589], ["Ga", 0.4999, 0.8338, 0.0578], ["Ga", 0.5003, 0.3327, 0.0581], ["Ga", 0.6675, 0.6669, 0.0587], ["Ga", 0.8328, 0.9997, 0.058], ["Ga", 0.6666, 0.167, 0.0578], ["Ga", 0.8326, 0.4993, 0.0585], ["Ga", 0.0, 0.8331, 0.0583], ["Ga", 0.9973, 0.3324, 0.0584], ["N", 0.0, 0.5, 0.0724], ["N", 0.1667, 0.8333, 0.0724], ["N", 0.0, 0.0, 0.0724], ["N", 0.1667, 0.3333, 0.0724], ["N", 0.3333, 0.6667, 0.0724], ["N", 0.3333, 0.1667, 0.0724], ["N", 0.5, 0.5, 0.0724], ["N", 0.6667, 0.8333, 0.0724], ["N", 0.5, 0.0, 0.0724], ["N", 0.6667, 0.3333, 0.0724], ["N", 0.8333, 0.6667, 0.0724], ["N", 0.8333, 0.1667, 0.0724], ["Ga", 0.0, 0.5, 0.1162], ["Ga", 0.1667, 0.8333, 0.1162], ["Ga", 0.0, 0.0, 0.1162], ["Ga", 0.1667, 0.3333, 0.1162], ["Ga", 0.3333, 0.6667, 0.1162], ["Ga", 0.3333, 0.1667, 0.1162], ["Ga", 0.5, 0.5, 0.1162], ["Ga", 0.6667, 0.8333, 0.1162], ["Ga", 0.5, 0.0, 0.1162], ["Ga", 0.6667, 0.3333, 0.1162], ["Ga", 0.8333, 0.6667, 0.1162], ["Ga", 0.8333, 0.1667, 0.1162], ["N", 0.1667, 0.6667, 0.1306], ["N", 0.3333, 1.0, 0.1306], ["N", 0.1667, 0.1667, 0.1306], ["N", 0.3333, 0.5, 0.1306], ["N", 0.5, 0.8333, 0.1306], ["N", 0.5, 0.3333, 0.1306], ["N", 0.6667, 0.6667, 0.1306], ["N", 0.8333, 1.0, 0.1306], ["N", 0.6667, 0.1667, 0.1306], ["N", 0.8333, 0.5, 0.1306], ["N", 0.0, 0.8333, 0.1306], ["N", 1.0, 0.3333, 0.1306], ["Ga", 0.1667, 0.6667, 0.1743], ["Ga", 0.3333, 1.0, 0.1743], ["Ga", 0.1667, 0.1667, 0.1743], ["Ga", 0.3333, 0.5, 0.1743], ["Ga", 0.5, 0.8333, 0.1743], ["Ga", 0.5, 0.3333, 0.1743], ["Ga", 0.6667, 0.6667, 0.1743], ["Ga", 0.8333, 1.0, 0.1743], ["Ga", 0.6667, 0.1667, 0.1743], ["Ga", 0.8333, 0.5, 0.1743], ["Ga", 0.0, 0.8333, 0.1743], ["Ga", 1.0, 0.3333, 0.1743], ["N", 0.0, 0.5, 0.1887], ["N", 0.1667, 0.8333, 0.1887], ["N", 0.0, 0.0, 0.1887], ["N", 0.1667, 0.3333, 0.1887], ["N", 0.3333, 0.6667, 0.1887], ["N", 0.3333, 0.1667, 0.1887], ["N", 0.5, 0.5, 0.1887], ["N", 0.6667, 0.8333, 0.1887], ["N", 0.5, 0.0, 0.1887], ["N", 0.6667, 0.3333, 0.1887], ["N", 0.8333, 0.6667, 0.1887], ["N", 0.8333, 0.1667, 0.1887], ["Ga", 0.0, 0.5, 0.2325], ["Ga", 0.1667, 0.8333, 0.2325], ["Ga", 0.0, 0.0, 0.2325], ["Ga", 0.1667, 0.3333, 0.2325], ["Ga", 0.3333, 0.6667, 0.2325], ["Ga", 0.3333, 0.1667, 0.2325], ["Ga", 0.5, 0.5, 0.2325], ["Ga", 0.6667, 0.8333, 0.2325], ["Ga", 0.5, 0.0, 0.2325], ["Ga", 0.6667, 0.3333, 0.2325], ["Ga", 0.8333, 0.6667, 0.2325], ["Ga", 0.8333, 0.1667, 0.2325], ["N", 0.1667, 0.6667, 0.2468], ["N", 0.3333, 1.0, 0.2468], ["N", 0.1667, 0.1667, 0.2468], ["N", 0.3333, 0.5, 0.2468], ["N", 0.5, 0.8333, 0.2468], ["N", 0.5, 0.3333, 0.2468], ["N", 0.6667, 0.6667, 0.2468], ["N", 0.8333, 1.0, 0.2468], ["N", 0.6667, 0.1667, 0.2468], ["N", 0.8333, 0.5, 0.2468], ["N", 0.0, 0.8333, 0.2468], ["N", 1.0, 0.3333, 0.2468], ["H", 0.3333, 1.0, 0.2696], ["H", 0.1667, 0.1667, 0.2696], ["H", 0.3333, 0.5, 0.2696], ["H", 0.5, 0.8333, 0.2696], ["H", 0.6667, 0.6667, 0.2696], ["H", 0.6667, 0.1667, 0.2696], ["H", 0.8333, 0.5, 0.2696], ["H", 0.0, 0.8333, 0.2696], ["H", 1.0, 0.3333, 0.2696], ["O", 0.1398, 0.9811, 0.7859], ["N", 0.8759, 0.2969, 0.8483], ["Hf", 0.9938, 0.2548, 0.8149], ["Hf", 0.5646, 0.4135, 0.7582], ["O", 0.7433, 0.1845, 0.7927], ["Hf", 0.2865, 0.1363, 0.8086], ["O", 0.9579, 0.9616, 0.9585], ["O", 0.9963, 0.2742, 0.7676], ["O", 0.8192, 0.786, 0.79], ["O", 0.0072, 0.8244, 0.8596], ["O", 0.342, 0.8125, 0.7822], ["Ta", 0.4889, 0.8306, 0.6911], ["N", 0.9023, 0.0778, 0.8949], ["O", 0.979, 0.4885, 0.6707], ["O", 0.3528, 0.6987, 0.6665], ["O", 0.8225, 0.3256, 0.911], ["O", 0.8373, 0.861, 0.7169], ["O", 0.3561, 0.3278, 0.7371], ["O", 0.6284, 0.0441, 0.9033], ["Hf", 0.7908, 0.9505, 0.9307], ["O", 0.1801, 0.0674, 0.8487], ["N", 0.786, 0.1187, 0.9569], ["O", 0.975, 0.4393, 0.8012], ["O", 0.8536, 0.8197, 0.9096], ["O", 0.6015, 0.2211, 0.8332], ["Hf", 0.3236, 0.3602, 0.6919], ["O", 0.963, 0.6541, 0.9073], ["Hf", 0.8494, 0.3407, 0.7597], ["Hf", 0.2727, 0.4496, 0.8743], ["Ta", 0.2115, 0.9022, 0.8616], ["O", 0.3809, 0.3899, 0.8497], ["O", 0.4243, 0.0827, 0.7791], ["O", 0.7942, 0.5228, 0.8467], ["Hf", 0.3879, 0.4696, 0.8097], ["O", 0.6889, 0.3285, 0.6721], ["O", 0.661, 0.9849, 0.7115], ["O", 0.6876, 0.3239, 0.7314], ["Hf", 0.3333, 0.0274, 0.9314], ["Hf", 0.1761, 0.631, 0.8047], ["O", 0.3957, 0.4353, 0.9116], ["O", 0.8431, 0.2226, 0.7209], ["O", 0.1921, 0.7406, 0.8435], ["Ta", 0.3337, 0.9445, 0.748], ["O", 0.6603, 0.5285, 0.7199], ["Hf", 0.8745, 0.0505, 0.702], ["Hf", 0.0321, 0.3716, 0.6974], ["O", 0.1627, 0.9145, 0.7323], ["N", 0.6698, 0.3437, 0.9565], ["Hf", 0.0048, 0.8271, 0.9351], ["O", 0.0507, 0.6928, 0.7863], ["Hf", 0.8318, 0.5102, 0.7016], ["Ta", 0.5226, 0.3755, 0.928], ["Ta", 0.7768, 0.3723, 0.8247], ["O", 0.168, 0.3578, 0.6661], ["Hf", 0.5476, 0.045, 0.8097], ["Hf", 0.6775, 0.6843, 0.6947], ["Hf", 0.9892, 0.8047, 0.7674], ["O", 0.156, 0.8428, 0.6686], ["Ta", 0.7066, 0.8304, 0.8133], ["N", 0.2728, 0.5336, 0.7757], ["Hf", 0.4516, 0.7101, 0.7597], ["O", 0.4915, 0.0274, 0.9582], ["O", 0.3579, 0.0098, 0.8336], ["O", 0.3771, 0.6502, 0.8906], ["O", 0.347, 0.9075, 0.8926], ["O", 0.6102, 0.8784, 0.7826], ["O", 0.3233, 0.2088, 0.6702], ["O", 0.4963, 0.5144, 0.6709], ["O", 0.456, 0.3294, 0.7964], ["O", 0.976, 0.4879, 0.9595], ["O", 0.5234, 0.7024, 0.7179], ["Hf", 0.4782, 0.6387, 0.9327], ["O", 0.106, 0.4007, 0.9014], ["O", 0.614, 0.8107, 0.9072], ["O", 0.1598, 0.9625, 0.9057], ["O", 0.8661, 0.6557, 0.9608], ["O", 0.8602, 0.1768, 0.669], ["O", 0.3457, 0.65, 0.9584], ["O", 0.5775, 0.9241, 0.84], ["O", 0.9833, 0.992, 0.6705], ["O", 0.7774, 0.8138, 0.8535], ["O", 0.9739, 0.4807, 0.7279], ["O", 0.4606, 0.073, 0.7218], ["O", 0.6461, 0.823, 0.6675], ["O", 0.0803, 0.2427, 0.8557], ["Hf", 0.4982, 0.8594, 0.8805], ["Ta", 0.9384, 0.2632, 0.8855], ["N", 0.6848, 0.5082, 0.9084], ["O", 0.3748, 0.8082, 0.7274], ["O", 0.5185, 0.5027, 0.9604], ["O", 0.7398, 0.4276, 0.7836], ["O", 0.3431, 0.184, 0.9573], ["Hf", 0.6491, 0.1636, 0.7002], ["Hf", 0.9738, 0.007, 0.8595], ["Hf", 0.0172, 0.846, 0.6936], ["O", 0.9355, 0.6925, 0.7271], ["O", 0.1831, 0.8732, 0.96], ["O", 0.5179, 0.9987, 0.6685], ["O", 0.2214, 0.4579, 0.7178], ["N", 0.1966, 0.2677, 0.7961], ["N", 0.8393, 0.6704, 0.6721], ["Hf", 0.8185, 0.6704, 0.8763], ["O", 0.0639, 0.1956, 0.7183], ["O", 0.2334, 0.5128, 0.8339], ["O", 0.5447, 0.666, 0.8232], ["Ta", 0.6659, 0.1642, 0.9356], ["Ta", 0.8444, 0.493, 0.9336], ["Ta", 0.1871, 0.341, 0.7563], ["O", 0.8845, 0.0385, 0.8219], ["O", 0.4937, 0.1993, 0.9115], ["O", 0.6466, 0.7961, 0.9603], ["O", 0.5312, 0.5697, 0.77]]}, "structure_after_r2scan": {"lattice_angstrom": [[9.567, 5.524, 0.0], [-9.567, 5.524, 0.0], [0.0, 0.0, 44.69]], "sites_fractional": [["Ga", 0.9981, 0.4996, 0.6285], ["Ga", 0.1674, 0.8339, 0.6272], ["Ga", 0.9994, 0.0001, 0.6281], ["Ga", 0.1663, 0.3342, 0.6254], ["Ga", 0.3332, 0.6669, 0.627], ["Ga", 0.3323, 0.1694, 0.6299], ["Ga", 0.5014, 0.5016, 0.6287], ["Ga", 0.664, 0.832, 0.6268], ["Ga", 0.5007, 0.9998, 0.6277], ["Ga", 0.67, 0.3327, 0.6301], ["Ga", 0.8357, 0.6668, 0.6293], ["Ga", 0.8375, 0.1675, 0.6279], ["N", 0.1655, 0.6651, 0.6137], ["N", 0.3358, 0.0042, 0.6145], ["N", 0.1654, 0.1657, 0.6134], ["N", 0.3364, 0.5019, 0.6131], ["N", 0.4995, 0.8342, 0.6126], ["N", 0.5035, 0.3346, 0.6151], ["N", 0.6678, 0.6664, 0.614], ["N", 0.8321, 0.9987, 0.6137], ["N", 0.669, 0.1669, 0.6144], ["N", 0.8323, 0.4993, 0.614], ["N", 0.9993, 0.834, 0.6132], ["N", 0.9997, 0.3351, 0.6128], ["Ga", 0.1661, 0.6661, 0.57], ["Ga", 0.3338, 0.0011, 0.5704], ["Ga", 0.1665, 0.1659, 0.5699], ["Ga", 0.3345, 0.5007, 0.5697], ["Ga", 0.5001, 0.8337, 0.5694], ["Ga", 0.5009, 0.3335, 0.5709], ["Ga", 0.6671, 0.6663, 0.5702], ["Ga", 0.8334, 0.9999, 0.57], ["Ga", 0.6672, 0.1672, 0.5704], ["Ga", 0.8329, 0.4999, 0.5704], ["Ga", 0.9993, 0.8332, 0.57], ["Ga", 0.9996, 0.3339, 0.5696], ["N", 0.0, 0.5, 0.5554], ["N", 0.1667, 0.8333, 0.5554], ["N", 0.0, 0.0, 0.5554], ["N", 0.1667, 0.3333, 0.5554], ["N", 0.3333, 0.6667, 0.5554], ["N", 0.3333, 0.1667, 0.5554], ["N", 0.5, 0.5, 0.5554], ["N", 0.6667, 0.8333, 0.5554], ["N", 0.5, 0.0, 0.5554], ["N", 0.6667, 0.3333, 0.5554], ["N", 0.8333, 0.6667, 0.5554], ["N", 0.8333, 0.1667, 0.5554], ["Ga", 0.0, 0.5, 0.5116], ["Ga", 0.1667, 0.8333, 0.5116], ["Ga", 0.0, 0.0, 0.5116], ["Ga", 0.1667, 0.3333, 0.5116], ["Ga", 0.3333, 0.6667, 0.5116], ["Ga", 0.3333, 0.1667, 0.5116], ["Ga", 0.5, 0.5, 0.5116], ["Ga", 0.6667, 0.8333, 0.5116], ["Ga", 0.5, 0.0, 0.5116], ["Ga", 0.6667, 0.3333, 0.5116], ["Ga", 0.8333, 0.6667, 0.5116], ["Ga", 0.8333, 0.1667, 0.5116], ["N", 0.1667, 0.6667, 0.4973], ["N", 0.3333, 1.0, 0.4973], ["N", 0.1667, 0.1667, 0.4973], ["N", 0.3333, 0.5, 0.4973], ["N", 0.5, 0.8333, 0.4973], ["N", 0.5, 0.3333, 0.4973], ["N", 0.6667, 0.6667, 0.4973], ["N", 0.8333, 1.0, 0.4973], ["N", 0.6667, 0.1667, 0.4973], ["N", 0.8333, 0.5, 0.4973], ["N", 0.0, 0.8333, 0.4973], ["N", 1.0, 0.3333, 0.4973], ["Ga", 0.1667, 0.6667, 0.4535], ["Ga", 0.3333, 1.0, 0.4535], ["Ga", 0.1667, 0.1667, 0.4535], ["Ga", 0.3333, 0.5, 0.4535], ["Ga", 0.5, 0.8333, 0.4535], ["Ga", 0.5, 0.3333, 0.4535], ["Ga", 0.6667, 0.6667, 0.4535], ["Ga", 0.8333, 1.0, 0.4535], ["Ga", 0.6667, 0.1667, 0.4535], ["Ga", 0.8333, 0.5, 0.4535], ["Ga", 0.0, 0.8333, 0.4535], ["Ga", 1.0, 0.3333, 0.4535], ["N", 0.0, 0.5, 0.4392], ["N", 0.1667, 0.8333, 0.4392], ["N", 0.0, 0.0, 0.4392], ["N", 0.1667, 0.3333, 0.4392], ["N", 0.3333, 0.6667, 0.4392], ["N", 0.3333, 0.1667, 0.4392], ["N", 0.5, 0.5, 0.4392], ["N", 0.6667, 0.8333, 0.4392], ["N", 0.5, 0.0, 0.4392], ["N", 0.6667, 0.3333, 0.4392], ["N", 0.8333, 0.6667, 0.4392], ["N", 0.8333, 0.1667, 0.4392], ["Ga", 0.0, 0.5, 0.3954], ["Ga", 0.1667, 0.8333, 0.3954], ["Ga", 0.0, 0.0, 0.3954], ["Ga", 0.1667, 0.3333, 0.3954], ["Ga", 0.3333, 0.6667, 0.3954], ["Ga", 0.3333, 0.1667, 0.3954], ["Ga", 0.5, 0.5, 0.3954], ["Ga", 0.6667, 0.8333, 0.3954], ["Ga", 0.5, 0.0, 0.3954], ["Ga", 0.6667, 0.3333, 0.3954], ["Ga", 0.8333, 0.6667, 0.3954], ["Ga", 0.8333, 0.1667, 0.3954], ["N", 0.1667, 0.6667, 0.381], ["N", 0.3333, 1.0, 0.381], ["N", 0.1667, 0.1667, 0.381], ["N", 0.3333, 0.5, 0.381], ["N", 0.5, 0.8333, 0.381], ["N", 0.5, 0.3333, 0.381], ["N", 0.6667, 0.6667, 0.381], ["N", 0.8333, 1.0, 0.381], ["N", 0.6667, 0.1667, 0.381], ["N", 0.8333, 0.5, 0.381], ["N", 0.0, 0.8333, 0.381], ["N", 1.0, 0.3333, 0.381], ["H", 0.3333, 1.0, 0.3582], ["H", 0.1667, 0.1667, 0.3582], ["H", 0.3333, 0.5, 0.3582], ["H", 0.5, 0.8333, 0.3582], ["H", 0.6667, 0.6667, 0.3582], ["H", 0.6667, 0.1667, 0.3582], ["H", 0.8333, 0.5, 0.3582], ["H", 0.0, 0.8333, 0.3582], ["H", 1.0, 0.3333, 0.3582], ["Ga", 0.9987, 0.5006, 0.9997], ["Ga", 0.1693, 0.8372, 0.0], ["Ga", 0.9913, 0.9938, 0.9987], ["Ga", 0.1666, 0.3332, 0.0064], ["Ga", 0.3341, 0.6673, 0.998], ["Ga", 0.3353, 0.1693, 0.9979], ["Ga", 0.5044, 0.4998, 0.0009], ["Ga", 0.6631, 0.8287, 0.9996], ["Ga", 0.4995, 0.0027, 0.0001], ["Ga", 0.6672, 0.3353, 0.999], ["Ga", 0.8347, 0.6644, 0.0006], ["Ga", 0.8284, 0.1601, 0.9983], ["N", 0.1678, 0.6676, 0.013], ["N", 0.334, 0.0036, 0.0144], ["N", 0.1631, 0.1626, 0.0126], ["N", 0.3349, 0.5002, 0.0143], ["N", 0.4982, 0.8344, 0.0136], ["N", 0.4993, 0.3319, 0.0145], ["N", 0.6693, 0.6661, 0.0149], ["N", 0.8298, 0.9966, 0.0145], ["N", 0.667, 0.1683, 0.0143], ["N", 0.833, 0.4984, 0.0152], ["N", 0.001, 0.8339, 0.0143], ["N", 0.9974, 0.3307, 0.0134], ["Ga", 0.1671, 0.6672, 0.0573], ["Ga", 0.3338, 0.0007, 0.0578], ["Ga", 0.1663, 0.164, 0.058], ["Ga", 0.3353, 0.5019, 0.0586], ["Ga", 0.5, 0.834, 0.0575], ["Ga", 0.5003, 0.3327, 0.0578], ["Ga", 0.6678, 0.6672, 0.0582], ["Ga", 0.8326, 0.9994, 0.0577], ["Ga", 0.6665, 0.1671, 0.0577], ["Ga", 0.8325, 0.4996, 0.0582], ["Ga", 0.0, 0.8332, 0.0578], ["Ga", 0.9975, 0.3327, 0.0582], ["N", 0.0, 0.5, 0.0724], ["N", 0.1667, 0.8333, 0.0724], ["N", 0.0, 0.0, 0.0724], ["N", 0.1667, 0.3333, 0.0724], ["N", 0.3333, 0.6667, 0.0724], ["N", 0.3333, 0.1667, 0.0724], ["N", 0.5, 0.5, 0.0724], ["N", 0.6667, 0.8333, 0.0724], ["N", 0.5, 0.0, 0.0724], ["N", 0.6667, 0.3333, 0.0724], ["N", 0.8333, 0.6667, 0.0724], ["N", 0.8333, 0.1667, 0.0724], ["Ga", 0.0, 0.5, 0.1162], ["Ga", 0.1667, 0.8333, 0.1162], ["Ga", 0.0, 0.0, 0.1162], ["Ga", 0.1667, 0.3333, 0.1162], ["Ga", 0.3333, 0.6667, 0.1162], ["Ga", 0.3333, 0.1667, 0.1162], ["Ga", 0.5, 0.5, 0.1162], ["Ga", 0.6667, 0.8333, 0.1162], ["Ga", 0.5, 0.0, 0.1162], ["Ga", 0.6667, 0.3333, 0.1162], ["Ga", 0.8333, 0.6667, 0.1162], ["Ga", 0.8333, 0.1667, 0.1162], ["N", 0.1667, 0.6667, 0.1306], ["N", 0.3333, 1.0, 0.1306], ["N", 0.1667, 0.1667, 0.1306], ["N", 0.3333, 0.5, 0.1306], ["N", 0.5, 0.8333, 0.1306], ["N", 0.5, 0.3333, 0.1306], ["N", 0.6667, 0.6667, 0.1306], ["N", 0.8333, 1.0, 0.1306], ["N", 0.6667, 0.1667, 0.1306], ["N", 0.8333, 0.5, 0.1306], ["N", 0.0, 0.8333, 0.1306], ["N", 1.0, 0.3333, 0.1306], ["Ga", 0.1667, 0.6667, 0.1743], ["Ga", 0.3333, 1.0, 0.1743], ["Ga", 0.1667, 0.1667, 0.1743], ["Ga", 0.3333, 0.5, 0.1743], ["Ga", 0.5, 0.8333, 0.1743], ["Ga", 0.5, 0.3333, 0.1743], ["Ga", 0.6667, 0.6667, 0.1743], ["Ga", 0.8333, 1.0, 0.1743], ["Ga", 0.6667, 0.1667, 0.1743], ["Ga", 0.8333, 0.5, 0.1743], ["Ga", 0.0, 0.8333, 0.1743], ["Ga", 1.0, 0.3333, 0.1743], ["N", 0.0, 0.5, 0.1887], ["N", 0.1667, 0.8333, 0.1887], ["N", 0.0, 0.0, 0.1887], ["N", 0.1667, 0.3333, 0.1887], ["N", 0.3333, 0.6667, 0.1887], ["N", 0.3333, 0.1667, 0.1887], ["N", 0.5, 0.5, 0.1887], ["N", 0.6667, 0.8333, 0.1887], ["N", 0.5, 0.0, 0.1887], ["N", 0.6667, 0.3333, 0.1887], ["N", 0.8333, 0.6667, 0.1887], ["N", 0.8333, 0.1667, 0.1887], ["Ga", 0.0, 0.5, 0.2325], ["Ga", 0.1667, 0.8333, 0.2325], ["Ga", 0.0, 0.0, 0.2325], ["Ga", 0.1667, 0.3333, 0.2325], ["Ga", 0.3333, 0.6667, 0.2325], ["Ga", 0.3333, 0.1667, 0.2325], ["Ga", 0.5, 0.5, 0.2325], ["Ga", 0.6667, 0.8333, 0.2325], ["Ga", 0.5, 0.0, 0.2325], ["Ga", 0.6667, 0.3333, 0.2325], ["Ga", 0.8333, 0.6667, 0.2325], ["Ga", 0.8333, 0.1667, 0.2325], ["N", 0.1667, 0.6667, 0.2468], ["N", 0.3333, 1.0, 0.2468], ["N", 0.1667, 0.1667, 0.2468], ["N", 0.3333, 0.5, 0.2468], ["N", 0.5, 0.8333, 0.2468], ["N", 0.5, 0.3333, 0.2468], ["N", 0.6667, 0.6667, 0.2468], ["N", 0.8333, 1.0, 0.2468], ["N", 0.6667, 0.1667, 0.2468], ["N", 0.8333, 0.5, 0.2468], ["N", 0.0, 0.8333, 0.2468], ["N", 1.0, 0.3333, 0.2468], ["H", 0.3333, 1.0, 0.2696], ["H", 0.1667, 0.1667, 0.2696], ["H", 0.3333, 0.5, 0.2696], ["H", 0.5, 0.8333, 0.2696], ["H", 0.6667, 0.6667, 0.2696], ["H", 0.6667, 0.1667, 0.2696], ["H", 0.8333, 0.5, 0.2696], ["H", 0.0, 0.8333, 0.2696], ["H", 1.0, 0.3333, 0.2696], ["O", 0.1862, 0.9812, 0.7795], ["N", 0.8986, 0.3096, 0.8488], ["Hf", 0.0344, 0.2842, 0.8172], ["Hf", 0.5752, 0.4017, 0.758], ["O", 0.7539, 0.1952, 0.7933], ["Hf", 0.3055, 0.136, 0.8071], ["O", 0.9544, 0.9599, 0.9578], ["O", 0.0116, 0.2762, 0.7694], ["O", 0.8426, 0.8145, 0.787], ["O", 0.0123, 0.8216, 0.8584], ["O", 0.3663, 0.8246, 0.7858], ["Ta", 0.4869, 0.8256, 0.6937], ["N", 0.9009, 0.0826, 0.8943], ["O", 0.979, 0.4818, 0.6701], ["O", 0.3547, 0.6973, 0.6678], ["O", 0.8241, 0.3258, 0.9111], ["O", 0.8425, 0.8587, 0.717], ["O", 0.3583, 0.3181, 0.7372], ["O", 0.6303, 0.0333, 0.9063], ["Hf", 0.788, 0.9515, 0.9284], ["O", 0.1836, 0.062, 0.8456], ["N", 0.7914, 0.1227, 0.9572], ["O", 0.9891, 0.4461, 0.8005], ["O", 0.8692, 0.8375, 0.9055], ["O", 0.6138, 0.2164, 0.8346], ["Hf", 0.3267, 0.3541, 0.6922], ["O", 0.9628, 0.6553, 0.9068], ["Hf", 0.862, 0.3406, 0.7602], ["Hf", 0.2797, 0.4517, 0.8741], ["Ta", 0.2182, 0.9022, 0.8603], ["O", 0.4292, 0.4476, 0.8508], ["O", 0.4512, 0.0966, 0.7785], ["O", 0.7993, 0.5219, 0.8456], ["Hf", 0.4087, 0.4737, 0.8082], ["O", 0.6899, 0.3217, 0.6722], ["O", 0.6634, 0.983, 0.7119], ["O", 0.6948, 0.3194, 0.732], ["Hf", 0.3355, 0.0281, 0.9305], ["Hf", 0.1877, 0.6338, 0.8036], ["O", 0.3946, 0.4322, 0.9118], ["O", 0.849, 0.2188, 0.7215], ["O", 0.2009, 0.74, 0.843], ["Ta", 0.3339, 0.9478, 0.7498], ["O", 0.6577, 0.5154, 0.7188], ["Hf", 0.8772, 0.0477, 0.7024], ["Hf", 0.0361, 0.3679, 0.6973], ["O", 0.1624, 0.9054, 0.7289], ["N", 0.671, 0.3448, 0.9562], ["Hf", 0.0052, 0.8309, 0.9337], ["O", 0.0727, 0.7003, 0.7823], ["Hf", 0.8341, 0.5042, 0.7009], ["Ta", 0.526, 0.3764, 0.9276], ["Ta", 0.7843, 0.3662, 0.8244], ["O", 0.1727, 0.3552, 0.6661], ["Hf", 0.5609, 0.0409, 0.8081], ["Hf", 0.6783, 0.6799, 0.6963], ["Hf", 0.0021, 0.8057, 0.7638], ["O", 0.1551, 0.8369, 0.6672], ["Ta", 0.7331, 0.8594, 0.8112], ["N", 0.2872, 0.5388, 0.7752], ["Hf", 0.4754, 0.7192, 0.7644], ["O", 0.4932, 0.0307, 0.9585], ["O", 0.3667, 0.0084, 0.8327], ["O", 0.3761, 0.6519, 0.89], ["O", 0.3524, 0.9118, 0.892], ["O", 0.6437, 0.9234, 0.7821], ["O", 0.3258, 0.2052, 0.6696], ["O", 0.4966, 0.512, 0.6711], ["O", 0.4732, 0.3305, 0.7984], ["O", 0.9771, 0.491, 0.9593], ["O", 0.5309, 0.7054, 0.7208], ["Hf", 0.4781, 0.6376, 0.9321], ["O", 0.1163, 0.4108, 0.9033], ["O", 0.6179, 0.8009, 0.905], ["O", 0.1633, 0.9677, 0.9047], ["O", 0.8658, 0.6591, 0.9598], ["O", 0.8629, 0.1726, 0.6691], ["O", 0.3464, 0.6504, 0.9579], ["O", 0.5918, 0.9282, 0.8412], ["O", 0.9836, 0.9887, 0.6699], ["O", 0.7773, 0.8061, 0.8501], ["O", 0.9796, 0.4782, 0.727], ["O", 0.4566, 0.0713, 0.722], ["O", 0.6448, 0.8159, 0.6687], ["O", 0.0998, 0.2453, 0.8596], ["Hf", 0.5026, 0.8597, 0.8802], ["Ta", 0.9517, 0.2731, 0.8867], ["N", 0.6873, 0.51, 0.9078], ["O", 0.3805, 0.8115, 0.7306], ["O", 0.5201, 0.5042, 0.9601], ["O", 0.7531, 0.4312, 0.7834], ["O", 0.3438, 0.1843, 0.9568], ["Hf", 0.65, 0.159, 0.7012], ["Hf", 0.9809, 0.0057, 0.8614], ["Hf", 0.019, 0.8431, 0.6923], ["O", 0.9335, 0.6861, 0.7266], ["O", 0.1825, 0.8747, 0.959], ["O", 0.5193, 0.9933, 0.6694], ["O", 0.2258, 0.4526, 0.718], ["N", 0.2183, 0.2735, 0.7966], ["N", 0.838, 0.6652, 0.672], ["Hf", 0.8198, 0.6675, 0.8739], ["O", 0.0686, 0.1931, 0.7183], ["O", 0.2172, 0.4895, 0.8325], ["O", 0.5447, 0.6964, 0.8104], ["Ta", 0.6709, 0.1664, 0.9362], ["Ta", 0.8476, 0.4965, 0.9329], ["Ta", 0.1992, 0.3423, 0.756], ["O", 0.9047, 0.0507, 0.8236], ["O", 0.4965, 0.2005, 0.911], ["O", 0.6447, 0.7983, 0.9593], ["O", 0.5432, 0.5575, 0.7687]]}, "definitions": "The barrier for holes is the channel's valence edge less the insulator's, and that for electrons is the insulator's conduction edge less the channel's. By our own rule, the glass's valence edge passes over one filled level for every 20 anions, which in oxides usually puts it 0.2 to 0.7 eV under the highest, and with nitrogen can put it further. Its conduction edge passes over up to as many empty levels that are spread over fewer than ten atoms.", "run_times": ["r²SCAN and HSE06 on the channel's crystal (4 atoms): 11 s on 16 vCPUs (Intel Xeon).", "melt, quench and vibrations of the glass with PET-MAD, 6 runs (101 atoms): 1,751 to 3,455 s each on 4 vCPUs (AMD EPYC).", "r²SCAN relaxation of the glass in the DFT code, 6 runs (101 atoms): 184 to 347 s each on 16 vCPUs (Intel Xeon).", "levels of the glass in the DFT code, once with HSE06 and twice with dielectric-dependent PBE0, 6 runs (101 atoms): 477 to 1,176 s each on 16 vCPUs (Intel Xeon).", "melt and quench of the insulator on the channel with PET-MAD, 10 runs (280 atoms): 1,127 to 1,305 s each on 16 vCPUs (AMD EPYC).", "r²SCAN relaxation of the stack in the DFT code, 10 runs (370 atoms): 447 to 1,596 s each on 16 vCPUs (Intel Xeon)."]}